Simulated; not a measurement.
{"formula": "La6CoNiAg2", "space_group": "R-3", "property": "optical response and colour of a metal", "method": {"name": "r²SCAN", "program": "dft", "known_error": "In our tests on 21 metals, its reflectance near 633 nm missed the measured one by 4 percentage points in the median, but by 19 to 28 in copper, TiN and AuAl₂, and in an earlier test by 38 in VN."}, "notes": ["The spectrum is that of independent particles, without local fields or spin–orbit coupling. The free electrons' damping isn't calculated, but taken as 0.1 eV. The transitions between bands are smeared by 0.1 eV, and their lifetimes, which would smooth peaks and dips, are left out.", "A reflectance is a flat surface's at normal incidence, and the colour is that of its mirror reflection in daylight. They and ε are means over polarisations. The film is free-standing and has that mean ε, and the sunlight is AM1.5G. The sphere is far smaller than the wavelength, and a value for a range is a mean over photon energy. The dip is the lowest clear local minimum from 390 to 750 nm, and its place is only rough.", "r²SCAN puts the filled d bands of Ag too high, so any transitions from them begin too low, in a true metal by some tenths of an eV. r²SCAN misplaces the f levels of La, so the transitions from or to them are unreliable.", "The lowest plasmon is taken as the first energy at which ε₁ rises through zero with an ε₂ under 2, or under 5 if that zero is sharp. The strongest peak of energy loss can lie far higher. Over 8 eV ε₁ often grazes zero, so the plasmon can be many eV wide, and another zero could have counted. Its energy hasn't been tested against measurement.", "The remaining notes are on the crystal's structure and ground state.", "r²SCAN puts the magnetic metals Cr, Fe and Co too low in energy beside many of their compounds, so one that has been made can seem unstable, most of all where that element is among its competing phases."], "structure": {"cell": {"a": 7.684, "c": 17.44}, "sites": [["La", "18f", 0.0064, 0.407, 0.7496], ["Co", "3a", 0, 0, 0], ["Ni", "3b", 0, 0, 0.5], ["Ag", "6c", 0, 0, 0.2507]], "relaxed_in": "r²SCAN", "starting_structure": "a calculated one from the Alexandria database"}, "values": {"unscreened_plasma_energy_of_free_electrons_eV": 2.52, "least_unscreened_plasma_energy_over_polarisations_eV": 2.23, "polarisation_of_plasmon_and_onset": "across c", "lowest_plasmon_eV": 10.44, "interband_onset_eV": null, "reflectance_percent": {"450 nm": 47, "550 nm": 55, "633 nm": 59, "650 nm": 59}, "permittivity_at_633_nm": {"ε1": -6.2, "ε2": 15}, "dip_in_reflectance": {"wavelength_nm": 420, "reflectance_percent": 46}, "interband_ε2": {"0.5 eV": 105, "0.75 eV": 54, "1 eV": 31, "1.25 eV": 28, "1.5 eV": 23, "2 eV": 14, "3 eV": 11, "5 eV": 5.5}, "plasmonic_quality_−ε1/ε2_at_633_nm": 0.42, "colour_CIELAB": {"L*": 79, "a*": 0, "b*": 8, "C*": 8}, "sunlight_absorbed_by_an_opaque_piece_percent": 39, "daylight_through_a_10_nm_film_percent": 32, "width_of_hyperbolic_range_eV": 0.0, "absorption_of_a_small_sphere_in_water_um2_per_um3": {"400 to 700 nm": 22, "700 to 1350 nm": 5.6}, "mean_interband_ε2_from_800_to_2500_nm": 42}, "ground_state": {"method": "r²SCAN", "program": "dft", "energy_above_hull_meV_per_atom": 86, "magnetic_order": "none"}, "notes_on_the_results": {"notes": ["The free electrons' plasma energy is 2.52 eV (2.7 across c and 2.2 along c). The plasmon is given for light polarised across c, where the crystal conducts best. With the transitions between bands, the lowest plasmon lies at 10.44 eV, where that polarisation's ε₁ rises through zero and ε₂, with the free electrons' part, is 0.62.", "For light polarised across c, the ε₂ of the transitions between bands is already over 1 at 0.3 eV, the lowest energy that is looked at, so no onset is given. A clear window, in which it stays under 1 just above the plasmon, is looked for only where the plasmon lies under 5 eV.", "The absorption of a small sphere of it in water has no strong, clear peak between 0.5 and 5 eV, but rises to 94 μm² per μm³ by 5 eV. The sphere's plasmon needs ε₁ near −3.5 and a small ε₂."]}, "run_times": {"this_property": ["r²SCAN single point with independent-particle optics (10 atoms, 6×6×6 k-mesh, 233 bands, k·p interpolation between the k-points): 5.2 min on 4 vCPUs (Intel Xeon)."]}}